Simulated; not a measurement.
{"formula": "Hf5PdSn3", "space_group": "P6_3/mcm", "property": "optical response and colour of a metal", "method": {"name": "r²SCAN", "program": "dft", "known_error": "In our tests on 21 metals, its reflectance near 633 nm missed the measured one by 4 percentage points in the median, but by 19 to 28 in copper, TiN and AuAl₂, and in an earlier test by 38 in VN."}, "notes": ["The spectrum is that of independent particles, without local fields or spin–orbit coupling. The free electrons' damping isn't calculated, but taken as 0.1 eV. The transitions between bands are smeared by 0.1 eV, and their lifetimes, which would smooth peaks and dips, are left out.", "A reflectance is a flat surface's at normal incidence, and the colour is that of its mirror reflection in daylight. They and ε are means over polarisations. The film is free-standing and has that mean ε, and the sunlight is AM1.5G. The sphere is far smaller than the wavelength, and a value for a range is a mean over photon energy.", "The lowest plasmon is taken as the first energy at which ε₁ rises through zero with an ε₂ under 2, or under 5 if that zero is sharp. The strongest peak of energy loss can lie far higher. Over 8 eV ε₁ often grazes zero, so the plasmon can be many eV wide, and another zero could have counted. Its energy hasn't been tested against measurement."], "values": {"unscreened_plasma_energy_of_free_electrons_eV": 2.89, "least_unscreened_plasma_energy_over_polarisations_eV": 2.02, "polarisation_of_plasmon_and_onset": "along c", "lowest_plasmon_eV": 15.77, "interband_onset_eV": null, "reflectance_percent": {"450 nm": 47, "550 nm": 48, "633 nm": 50, "650 nm": 50}, "permittivity_at_633_nm": {"ε1": 3.4, "ε2": 19}, "interband_ε2": {"0.5 eV": 68, "0.75 eV": 34, "1 eV": 26, "1.25 eV": 28, "1.5 eV": 21, "2 eV": 19, "3 eV": 13, "5 eV": 12}, "colour_CIELAB": {"L*": 75, "a*": 1, "b*": 2, "C*": 2}, "sunlight_absorbed_by_an_opaque_piece_percent": 47, "daylight_through_a_10_nm_film_percent": 26, "width_of_hyperbolic_range_eV": 0.0, "absorption_of_a_small_sphere_in_water_um2_per_um3": {"400 to 700 nm": 15, "700 to 1350 nm": 5.8}, "mean_interband_ε2_from_800_to_2500_nm": 31}, "structure": {"cell": {"a": 8.623, "c": 5.808}, "sites": [["Hf", "4d", "1/3", "2/3", 0], ["Hf", "6g", 0.272, 0, 0.25], ["Pd", "2b", 0, 0, 0], ["Sn", "6g", 0.6143, 0, 0.25]], "relaxed_in": "r²SCAN", "starting_structure": "a calculated one from the Open Quantum Materials Database"}, "ground_state": {"method": "r²SCAN", "program": "dft", "energy_above_hull_meV_per_atom": 42, "magnetic_order": "none"}, "notes_on_the_results": {"notes": ["The free electrons' plasma energy is 2.89 eV (2.0 across c and 4.1 along c). The plasmon is given for light polarised along c, where the crystal conducts best. That polarisation's ε₁ first rises through zero at 1.27 eV, but with an ε₂ of 23 that is too damped to count as a plasmon. The lowest zero that is sharp, or has little loss, is the plasmon at 15.77 eV.", "For light polarised along c, the ε₂ of the transitions between bands is already over 1 at 0.3 eV, the lowest energy that is looked at, so no onset is given. A clear window, in which it stays under 1 just above the plasmon, is looked for only where the plasmon lies under 5 eV.", "At 633 nm, depending on the polarisation, it reflects 48% across c and 54% along c, a contrast of 5 points by the unrounded values.", "The absorption of a small sphere of it in water has no strong, clear peak between 0.5 and 5 eV, but rises to 39 μm² per μm³ by 5 eV. The sphere's plasmon needs ε₁ near −3.5 and a small ε₂.", "From 0.58 eV to 1.27 eV, ε₁ is negative for one polarisation and positive for another, and that is the widest of several such stretches. But to count as hyperbolic it has to be larger in size than ε₂ in both, and no such range is 0.05 eV wide. Within that stretch it comes nearest at 1.08 eV, where ε is 9.6 + 31i across c and −6.2 + 19i along c."]}, "run_times": {"this_property": ["r²SCAN single point with independent-particle optics (18 atoms, 200 k-points, 359 bands, k·p interpolation between the k-points): 6.1 min on 4 vCPUs (Intel Xeon)."]}}